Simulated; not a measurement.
{"series": "Ions by the loss of F from InFX, in the gas", "what_changes": "the ligand X", "about": "These values are gathered from the members' own records, and the series may have further members that aren't given here. A pair of members is compared in the methods that have both. The methods disagree on it if two put it in opposite orders, each by more than any stated margin, and it's otherwise too close to tell if one is within that margin. Signs are counted likewise. A percentage is null where the mean size is within the margin. Agreement between methods doesn't show that they're right.", "quantities": [{"quantity": "the threshold at 0 K of dissociative attachment, with the electron on what is lost, in eV", "methods_and_checks": ["A threshold is the least energy that an electron has to bring for the parts at rest, with no barrier or resonance calculated, and a negative one means that the step gives out energy. Single points in PySCF, in a triple-zeta basis with diffuse functions (quadruple zeta for CCSD(T)), on ωB97X-D3(BJ) structures, with a shared spin–orbit shift and, unless the value is vertical, zero-point energy. A member may never have been made. Each ion has the lowest form that any start reached. Other isomers weren't searched for, and may lie lower. Thresholds of attachment aren't checked against measurements."], "members": [{"member": "e⁻ + InHF → InH + F⁻ (X = H)", "ωB97M-V": 0.25, "PBE0-D3(BJ)": 0.34, "r²SCAN-D4": 0.53, "B2GP-PLYP-D3(BJ)": 0.2, "CCSD(T)": 0.21}, {"member": "e⁻ + InMeF → InMe + F⁻ (X = Me)", "ωB97M-V": 0.31, "PBE0-D3(BJ)": 0.4, "r²SCAN-D4": 0.58, "B2GP-PLYP-D3(BJ)": 0.24, "CCSD(T)": 0.27}, {"member": "e⁻ + InF2 → InF + F⁻ (X = F)", "ωB97M-V": -0.78, "PBE0-D3(BJ)": -0.69, "r²SCAN-D4": -0.53, "B2GP-PLYP-D3(BJ)": -0.9, "CCSD(T)": -0.84}, {"member": "e⁻ + InFCl → InCl + F⁻ (X = Cl)", "ωB97M-V": -0.63, "PBE0-D3(BJ)": -0.56, "r²SCAN-D4": -0.4, "B2GP-PLYP-D3(BJ)": -0.76, "CCSD(T)": -0.69}, {"member": "e⁻ + InFBr → InBr + F⁻ (X = Br)", "ωB97M-V": -0.56, "PBE0-D3(BJ)": -0.49, "r²SCAN-D4": -0.33, "B2GP-PLYP-D3(BJ)": -0.69, "CCSD(T)": -0.62}, {"member": "e⁻ + InFI → InI + F⁻ (X = I)", "ωB97M-V": -0.44, "PBE0-D3(BJ)": -0.38, "r²SCAN-D4": -0.22, "B2GP-PLYP-D3(BJ)": -0.58, "CCSD(T)": -0.49}, {"member": "e⁻ + InF(NH2) → In(NH2) + F⁻ (X = NH2, amido)", "ωB97M-V": -0.21, "PBE0-D3(BJ)": -0.11, "r²SCAN-D4": 0.05, "B2GP-PLYP-D3(BJ)": -0.31, "CCSD(T)": -0.25}, {"member": "e⁻ + InF(OH) → In(OH) + F⁻ (X = OH, hydroxo)", "ωB97M-V": -0.49, "PBE0-D3(BJ)": -0.39, "r²SCAN-D4": -0.23, "B2GP-PLYP-D3(BJ)": -0.6, "CCSD(T)": -0.55}], "agreement": {"margin": 0.05, "all methods": {"on_each_member's_sign": {"agree": 7, "disagree": 0, "too_close_to_tell": 1}, "on_each_pair's_order": {"agree": 26, "disagree": 0, "too_close_to_tell": 2}}, "PBE0-D3(BJ) against ωB97M-V": {"on_each_member's_sign": {"agree": 8, "disagree": 0}, "on_each_pair's_order": {"agree": 27, "disagree": 0, "too_close_to_tell": 1}, "mean_difference": 0.0838, "mean_absolute_difference_as_percent_of_the_mean_size": 18.3, "mean_absolute_difference_in_changes_between_members_as_percent_of_their_mean_size": 3.7}, "r²SCAN-D4 against ωB97M-V": {"on_each_member's_sign": {"agree": 7, "disagree": 0, "too_close_to_tell": 1}, "on_each_pair's_order": {"agree": 26, "disagree": 0, "too_close_to_tell": 2}, "mean_difference": 0.25, "mean_absolute_difference_as_percent_of_the_mean_size": 54.5, "mean_absolute_difference_in_changes_between_members_as_percent_of_their_mean_size": 5.5}, "B2GP-PLYP-D3(BJ) against ωB97M-V": {"on_each_member's_sign": {"agree": 8, "disagree": 0}, "on_each_pair's_order": {"agree": 26, "disagree": 0, "too_close_to_tell": 2}, "mean_difference": -0.106, "mean_absolute_difference_as_percent_of_the_mean_size": 23.2, "mean_absolute_difference_in_changes_between_members_as_percent_of_their_mean_size": 7.8}, "CCSD(T) against ωB97M-V": {"on_each_member's_sign": {"agree": 8, "disagree": 0}, "on_each_pair's_order": {"agree": 27, "disagree": 0, "too_close_to_tell": 1}, "mean_difference": -0.0512, "mean_absolute_difference_as_percent_of_the_mean_size": 11.2, "mean_absolute_difference_in_changes_between_members_as_percent_of_their_mean_size": 2.4}}}, {"quantity": "the threshold at 0 K of dissociative ionisation, in eV", "methods_and_checks": ["A threshold is the least energy that an electron has to bring for the parts at rest, with no barrier or resonance calculated, and a negative one means that the step gives out energy. Single points in PySCF, in a triple-zeta basis with diffuse functions (quadruple zeta for CCSD(T)), on ωB97X-D3(BJ) structures, with a shared spin–orbit shift and, unless the value is vertical, zero-point energy. A member may never have been made. Each ion has the lowest form that any start reached. Other isomers weren't searched for, and may lie lower. The check that follows covers only the members that are marked as within it. On 16 measured thresholds of dissociative ionisation (of halomethanes, three hydrides and three carbonyls), ωB97M-V is off by a mean of 0.25 eV (2.1%), which passes the limit of 3% that was set beforehand, as do its trends."], "members": [{"member": "e⁻ + InHF → InH⁺ + F + 2 e⁻ (X = H)", "ωB97M-V": 11.61, "PBE0-D3(BJ)": 11.48, "r²SCAN-D4": 11.7, "B2GP-PLYP-D3(BJ)": 11.5, "CCSD(T)": 11.59}, {"member": "e⁻ + InMeF → InMe⁺ + F + 2 e⁻ (X = Me)", "ωB97M-V": 11.05, "PBE0-D3(BJ)": 10.91, "r²SCAN-D4": 11.13, "B2GP-PLYP-D3(BJ)": 10.92, "CCSD(T)": 11.03}, {"member": "e⁻ + InF2 → InF⁺ + F + 2 e⁻ (X = F)", "ωB97M-V": 12.56, "PBE0-D3(BJ)": 12.44, "r²SCAN-D4": 12.64, "B2GP-PLYP-D3(BJ)": 12.51, "CCSD(T)": 12.58}, {"member": "e⁻ + InFBr → InBr⁺ + F + 2 e⁻ (X = Br)", "ωB97M-V": 11.98, "PBE0-D3(BJ)": 11.87, "r²SCAN-D4": 12.11, "B2GP-PLYP-D3(BJ)": 11.89, "CCSD(T)": 11.98}, {"member": "e⁻ + InFI → InI⁺ + F + 2 e⁻ (X = I)", "ωB97M-V": 11.65, "PBE0-D3(BJ)": 11.55, "r²SCAN-D4": 11.79, "B2GP-PLYP-D3(BJ)": 11.53, "CCSD(T)": 11.63}, {"member": "e⁻ + InF(NH2) → In(NH2)⁺ + F + 2 e⁻ (X = NH2, amido)", "ωB97M-V": 11.03, "PBE0-D3(BJ)": 10.92, "r²SCAN-D4": 11.2, "B2GP-PLYP-D3(BJ)": 10.9, "CCSD(T)": 11.02}, {"member": "e⁻ + InF(OH) → In(OH)⁺ + F + 2 e⁻ (X = OH, hydroxo)", "ωB97M-V": 11.94, "PBE0-D3(BJ)": 11.79, "r²SCAN-D4": 12.01, "B2GP-PLYP-D3(BJ)": 11.9, "CCSD(T)": 11.97}], "agreement": {"margin": 0.05, "all methods": {"on_each_member's_sign": {"agree": 7, "disagree": 0}, "on_each_pair's_order": {"agree": 18, "disagree": 0, "too_close_to_tell": 3}}, "PBE0-D3(BJ) against ωB97M-V": {"on_each_member's_sign": {"agree": 7, "disagree": 0}, "on_each_pair's_order": {"agree": 18, "disagree": 0, "too_close_to_tell": 3}, "mean_difference": -0.123, "mean_absolute_difference_as_percent_of_the_mean_size": 1.1, "mean_absolute_difference_in_changes_between_members_as_percent_of_their_mean_size": 3.4}, "r²SCAN-D4 against ωB97M-V": {"on_each_member's_sign": {"agree": 7, "disagree": 0}, "on_each_pair's_order": {"agree": 18, "disagree": 0, "too_close_to_tell": 3}, "mean_difference": 0.109, "mean_absolute_difference_as_percent_of_the_mean_size": 0.9, "mean_absolute_difference_in_changes_between_members_as_percent_of_their_mean_size": 6.9}, "B2GP-PLYP-D3(BJ) against ωB97M-V": {"on_each_member's_sign": {"agree": 7, "disagree": 0}, "on_each_pair's_order": {"agree": 18, "disagree": 0, "too_close_to_tell": 3}, "mean_difference": -0.0957, "mean_absolute_difference_as_percent_of_the_mean_size": 0.8, "mean_absolute_difference_in_changes_between_members_as_percent_of_their_mean_size": 6.8}, "CCSD(T) against ωB97M-V": {"on_each_member's_sign": {"agree": 7, "disagree": 0}, "on_each_pair's_order": {"agree": 18, "disagree": 0, "too_close_to_tell": 3}, "mean_difference": -0.00286, "mean_absolute_difference_as_percent_of_the_mean_size": 0.1, "mean_absolute_difference_in_changes_between_members_as_percent_of_their_mean_size": 3.7}}}, {"quantity": "the threshold at 0 K of dissociative attachment, with the electron on what remains, in eV", "methods_and_checks": ["A threshold is the least energy that an electron has to bring for the parts at rest, with no barrier or resonance calculated, and a negative one means that the step gives out energy. Single points in PySCF, in a triple-zeta basis with diffuse functions (quadruple zeta for CCSD(T)), on ωB97X-D3(BJ) structures, with a shared spin–orbit shift and, unless the value is vertical, zero-point energy. A member may never have been made. Each ion has the lowest form that any start reached. Other isomers weren't searched for, and may lie lower. Thresholds of attachment aren't checked against measurements."], "members": [{"member": "e⁻ + InHF → InH⁻ + F (X = H)", "ωB97M-V": 3.32, "PBE0-D3(BJ)": 3.19, "r²SCAN-D4": 3.36, "B2GP-PLYP-D3(BJ)": 3.31, "CCSD(T)": 3.26}, {"member": "e⁻ + InMeF → InMe⁻ + F (X = Me)", "ωB97M-V": 3.54, "PBE0-D3(BJ)": 3.4, "r²SCAN-D4": 3.57, "B2GP-PLYP-D3(BJ)": 3.49, "CCSD(T)": 3.46}, {"member": "e⁻ + InF2 → InF⁻ + F (X = F)", "ωB97M-V": 2.37, "PBE0-D3(BJ)": 2.24, "r²SCAN-D4": 2.42, "B2GP-PLYP-D3(BJ)": 2.28, "CCSD(T)": 2.3}, {"member": "e⁻ + InFBr → InBr⁻ + F (X = Br)", "ωB97M-V": 2.24, "PBE0-D3(BJ)": 2.13, "r²SCAN-D4": 2.31, "B2GP-PLYP-D3(BJ)": 2.16, "CCSD(T)": 2.18}, {"member": "e⁻ + InFI → InI⁻ + F (X = I)", "ωB97M-V": 2.22, "PBE0-D3(BJ)": 2.12, "r²SCAN-D4": 2.3, "B2GP-PLYP-D3(BJ)": 2.16, "CCSD(T)": 2.18}, {"member": "e⁻ + InF(OH) → In(OH)⁻ + F (X = OH, hydroxo)", "ωB97M-V": 2.81, "PBE0-D3(BJ)": 2.68, "r²SCAN-D4": 2.85, "B2GP-PLYP-D3(BJ)": 2.72, "CCSD(T)": 2.72}], "agreement": {"margin": 0.05, "all methods": {"on_each_member's_sign": {"agree": 6, "disagree": 0}, "on_each_pair's_order": {"agree": 14, "disagree": 0, "too_close_to_tell": 1}}, "PBE0-D3(BJ) against ωB97M-V": {"on_each_member's_sign": {"agree": 6, "disagree": 0}, "on_each_pair's_order": {"agree": 14, "disagree": 0, "too_close_to_tell": 1}, "mean_difference": -0.123, "mean_absolute_difference_as_percent_of_the_mean_size": 4.5, "mean_absolute_difference_in_changes_between_members_as_percent_of_their_mean_size": 2.5}, "r²SCAN-D4 against ωB97M-V": {"on_each_member's_sign": {"agree": 6, "disagree": 0}, "on_each_pair's_order": {"agree": 14, "disagree": 0, "too_close_to_tell": 1}, "mean_difference": 0.0517, "mean_absolute_difference_as_percent_of_the_mean_size": 1.9, "mean_absolute_difference_in_changes_between_members_as_percent_of_their_mean_size": 3.4}, "B2GP-PLYP-D3(BJ) against ωB97M-V": {"on_each_member's_sign": {"agree": 6, "disagree": 0}, "on_each_pair's_order": {"agree": 14, "disagree": 0, "too_close_to_tell": 1}, "mean_difference": -0.0633, "mean_absolute_difference_as_percent_of_the_mean_size": 2.3, "mean_absolute_difference_in_changes_between_members_as_percent_of_their_mean_size": 5.3}, "CCSD(T) against ωB97M-V": {"on_each_member's_sign": {"agree": 6, "disagree": 0}, "on_each_pair's_order": {"agree": 14, "disagree": 0, "too_close_to_tell": 1}, "mean_difference": -0.0667, "mean_absolute_difference_as_percent_of_the_mean_size": 2.4, "mean_absolute_difference_in_changes_between_members_as_percent_of_their_mean_size": 3.1}}}]}